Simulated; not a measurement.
{"formula": "Ba3Pd4Ge4", "space_group": "Immm", "property": "electric field gradients and quadrupole couplings", "method": {"name": "r²SCAN", "program": "our DFT code", "known_error": "In our tests on 74 crystals, 83 quadrupole couplings of various elements lay typically 10% from the measured ones, and within 25% four times in five, though small ones can be far off."}, "notes": ["The gradients are for atoms at rest. Vzz is the tensor's principal value of largest size. A coupling is the size of eQVzz/h, for the isotope's tabulated quadrupole moment Q (Stone, IAEA, INDC(NDS)-0833, 2021). A site's number counts its element's sites in the structure's order."], "caution": "Some of these results are doubtful; see the notes after them.", "values": {"sites": {"Ba1": {"Vzz_1e21_V_per_m2": 9.59, "asymmetry": 0.71, "Vzz_axis": "along c", "isotope": "137Ba", "quadrupole_coupling_size_MHz": 54.7, "highest_NQR_line_MHz": 29.5}, "Ba2": {"Vzz_1e21_V_per_m2": 5.89, "asymmetry": 0.39, "Vzz_axis": "along a", "isotope": "137Ba", "quadrupole_coupling_size_MHz": 33.6, "highest_NQR_line_MHz": 17.2}, "Pd1": {"Vzz_1e21_V_per_m2": 7.09, "asymmetry": 0.02, "isotope": "105Pd", "quadrupole_coupling_size_MHz": 113, "highest_NQR_line_MHz": 33.9}, "Pd2": {"Vzz_1e21_V_per_m2": 13.9, "asymmetry": 0.01, "isotope": "105Pd", "quadrupole_coupling_size_MHz": 223, "highest_NQR_line_MHz": 66.8}, "Ge1": {"Vzz_1e21_V_per_m2": -1.28, "asymmetry": 0.99, "isotope": "73Ge", "quadrupole_coupling_size_MHz": 6.08, "highest_NQR_line_MHz": 0.929}, "Ge2": {"Vzz_1e21_V_per_m2": -2.73, "asymmetry": 0.34, "isotope": "73Ge", "quadrupole_coupling_size_MHz": 12.9, "highest_NQR_line_MHz": 2.13}}}, "structure": {"cell": {"a": 4.482, "b": 4.668, "c": 25.175}, "sites": [["Ba", "2a", 0, 0, 0], ["Ba", "4j", 0.5, 0, 0.1466], ["Pd", "4i", 0, 0, 0.2475], ["Pd", "4j", 0.5, 0, 0.3983], ["Ge", "4i", 0, 0, 0.4511], ["Ge", "4j", 0.5, 0, 0.2951]], "relaxed_in": "r²SCAN", "starting_structure": "a calculated one from the Open Quantum Materials Database"}, "ground_state": {"method": "r²SCAN", "program": "our DFT code", "energy_above_hull_meV_per_atom": 51, "magnetic_order": "none"}, "notes_on_the_results": {"notes": ["The gradient at Pd1 and Pd2 is what is left of large parts that cancel. In our repeats of gradients over 0.3 × 10²¹ V/m² that passed our other checks, our DFT code's and VASP's sizes differed by over a quarter at 3 of 36 sites of Pd and 12 of 55 of Pt.", "At Pd1, Pd2, Ge1 and Ge2, a coarser mesh of k-points may change the gradient by up to a quarter, or by 0.04 × 10²¹ V/m² where it is small.", "Where the asymmetry is near 1, Vzz's sign and axis say little."]}, "run_times": {"this_property": ["Our DFT code, r²SCAN single point with electric field gradients, 2 runs (11 atoms): 14 s (432 k-points) and 27 s (768 k-points) on 16 vCPUs (AMD EPYC)."]}}